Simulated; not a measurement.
{"formula": "AcTc2O8Br", "space_group": "C2/m", "property": "Bader charges", "method": {"name": "r²SCAN, with Bader's analysis of the density", "program": "our DFT code", "known_error": "In our tests on over 100 crystals, our DFT code's and VASP's mean charges of an element differed by 0.01 e in the median, and by about 0.3 e at most, in perchlorates, where our DFT code's match a calculation with all the electrons."}, "notes": ["Sites are numbered by element in the order of the structure's list, and are given only where an element's atoms differ by 0.05 e or more.", "A Bader charge is not an oxidation state: in a salt it's usually smaller, and in an alloy it also counts how the atoms share the space.", "Our own script averages the atoms' charges, and gives any maximum of the density on a bond between two like atoms of a non-metal or metalloid to those atoms.", "The values leave out spin–orbit coupling.", "The remaining notes are on the crystal's structure and ground state.", "The gap in r²SCAN is typically 20 to 30% too narrow, by our tests.", "With spin–orbit coupling a gap in r²SCAN is usually too narrow, so it needn't be nearer the real one than the gap without."], "values": {"mean_charges_e": {"Ac": 2.42, "Tc": 2.64, "O": -0.88, "Br": -0.7}, "charges_of_unlike_sites_e": {"O1": -0.92, "O2": -0.74, "O3": -0.93}, "mean_basin_volumes_Å3": {"Ac": 22.7, "Tc": 11.6, "O": 19.2, "Br": 41.4}}, "structure": {"cell": {"a": 12.283, "b": 7.04, "c": 6.17, "beta": 95.27}, "sites": [["Ac", "2a", 0, 0, 0], ["Tc", "4i", 0.3225, 0, 0.776], ["O", "4i", 0.2005, 0, 0.8924], ["O", "4i", 0.298, 0, 0.5033], ["O", "8j", 0.1035, 0.3007, 0.1421], ["Br", "2c", 0, 0, 0.5]], "relaxed_in": "r²SCAN", "starting_structure": "a calculated one from the Alexandria database"}, "ground_state": {"method": "r²SCAN", "program": "our DFT code", "energy_above_hull_meV_per_atom": 0, "magnetic_order": "none"}, "notes_on_the_results": {"notes": ["The basins leave out 9% of the cell, where the density is under 0.001 electrons per bohr³."]}, "run_times": {"this_property": ["Our DFT code, r²SCAN single point with Bader charges (12 atoms, 144 k-points): 27 s on 4 vCPUs (Intel Xeon)."]}}